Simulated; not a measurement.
{"formula": "Ba8RhAu2Sn", "space_group": "P2/m", "property": "electric field gradients and quadrupole couplings", "method": {"name": "r²SCAN", "program": "dft", "known_error": "These runs use's own PAW data, which differ from the ground state's."}, "notes": ["The gradients are for atoms at rest. Vzz is the tensor's principal value of largest size. A coupling is the size of eQVzz/h, for the isotope's tabulated quadrupole moment Q (Stone, IAEA, INDC(NDS)-0833, 2021). A site's number counts its element's sites in the structure's order.", "Spin–orbit coupling is left out, which can move the gradients at and beside Au and Sn. In our tests it moved some heavy elements' by next to nothing, and Bi's in Bi₂Se₃ by over half.", "At Ba1, Ba2, Ba3, Rh and Sn, a coarser mesh of k-points may change the gradient by up to a quarter, or by 0.04 × 10²¹ V/m² where it is small."], "caution": "Some of these results are doubtful; see the notes after them.", "structure": {"cell": {"a": 7.692, "b": 9.936, "c": 7.734, "beta": 91.15}, "sites": [["Ba", "2m", 0.2782, 0, 0.7026], ["Ba", "2n", 0.293, 0.5, 0.6781], ["Ba", "4o", 0.2016, 0.2218, 0.1842], ["Rh", "1a", 0, 0, 0], ["Au", "2l", 0.5, 0.2448, 0.5], ["Sn", "1b", 0, 0.5, 0]], "relaxed_in": "r²SCAN", "starting_structure": "a calculated one from the Alexandria database"}, "values": {"sites": {"Ba1": {"Vzz_1e21_V_per_m2": -4.9, "asymmetry": 0.67, "isotope": "137Ba", "quadrupole_coupling_size_MHz": 28.0, "highest_NQR_line_MHz": 15.0}, "Ba2": {"Vzz_1e21_V_per_m2": 10.8, "asymmetry": 0.88, "isotope": "137Ba", "quadrupole_coupling_size_MHz": 61.5, "highest_NQR_line_MHz": 34.5}, "Ba3": {"Vzz_1e21_V_per_m2": 6.75, "asymmetry": 0.92, "isotope": "137Ba", "quadrupole_coupling_size_MHz": 38.5, "highest_NQR_line_MHz": 21.8}, "Rh": {"Vzz_1e21_V_per_m2": -2.5, "asymmetry": 0.2}, "Au": {"Vzz_1e21_V_per_m2": 5.62, "asymmetry": 0.9, "Vzz_axis": "along b", "isotope": "197Au", "quadrupole_coupling_size_MHz": 74.3, "highest_NQR_line_MHz": 41.9}, "Sn": {"Vzz_1e21_V_per_m2": 13.9, "asymmetry": 0.72}}}, "ground_state": {"method": "r²SCAN", "program": "dft", "energy_above_hull_meV_per_atom": 89, "magnetic_order": "none"}, "notes_on_the_results": {"notes": ["By Löwdin's projections in the DFT code, Au's d orbitals hold 9.72 electrons, and dxy + dx²−y² − (dxz + dyz)/2 − dz² is 0.00, with z along the axis of Vzz. These counts move charge from anions to cations, so they compare only between sites with like neighbours, and to about 0.03 electron. A positive imbalance makes Vzz more positive, but uneven p orbitals, which aren't counted, often outweigh it.", "The gradient at Au is less sure than the known error says. Those of linear gold(I) were 11 to 38% too small, and those of square-planar gold(III) up to 1.9 mm/s off, most of all where the measured one is near zero.", "Where the asymmetry is near 1, Vzz's sign and axis say little.", "The remaining notes are on the crystal's structure and ground state.", "Started from a learned potential's guess instead, DFT relaxes the crystal into another form, with space group Pmmm and 42.15 Å³ per atom, which is 11 meV per atom lower, and which the energy above the hull doesn't count."]}, "run_times": {"this_property": ["r²SCAN single point with electric field gradients (12 atoms, 350 k-points): 32 s on 16 vCPUs (Intel Xeon).", "r²SCAN single point with electric field gradients on a coarser k-mesh as a check (12 atoms, 150 k-points): 1.8 min on 4 vCPUs (Intel Xeon).", "r²SCAN single point (12 atoms, 150 k-points): 61 s on 16 vCPUs (Intel Xeon).", "Together these used 32 vCPU-minutes."]}}